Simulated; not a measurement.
{"material": "amorphous Al₈₁Hf₁₄Zr₅ oxide", "family": "amorphous high-κ oxides", "design": {"base": "Al", "second": "Hf", "second_percent": 14, "third": "Zr", "third_percent": 5, "fourth": null, "fourth_percent": 0, "nitrogen": 0}, "nominal_atomic_percent": {"Al": 31.21, "Hf": 5.39, "O": 61.46, "Zr": 1.93}, "method": "One cell of this glass, which learned potentials quenched from the melt and DFT then relaxed. One cell's values scatter about the glass's. Springs kept the hot anions from pairing. So fast a quench leaves more disorder than a real glass has, and the composition may really crystallise or unmix. VASP then calculated the cells in r²SCAN+rVV10 at one k-point, without spin. A cell counts as relaxed if no force is over 0.15 eV/Å. A learned potential proposes how the ions follow a strain or a field, and directions in which it slides are pinned. That can leave one cell's modulus a fifth too high. The moduli are Voigt's averages, an upper bound. Neighbours are counted within 1.32 times the cation's usual distance to its three nearest anions, and their means are over the cations. The mean bond length averages each kind of bond's median. The formation energy is from the elements' crystals and molecules, whose runs had their own cutoff and k-meshes, with no correction. The electrons' responses are plain r²SCAN's. The spectrum is of independent electrons on a finer mesh, with the empty bands raised by HSE06's shift. Tauc's line is fitted where α is 30,000 to 200,000 per cm, and no gap is given where it ends well below the cells' lowest transitions. The index is at 633 nm, from ε∞ in a finite field, with that spectrum's dispersion.", "check_against_measurements": {"summary": "Against measurements on dense films and bulk glasses of oxides and oxynitrides, this method's mean error, and its root-mean-square error in a change, were: density 1% low and 5% (45 cases); Young's modulus 18% low and 21% (29 cases); index 1% high and 3% (34 cases); dielectric constant κ 3% low and 37% (76 cases); Tauc gap 13% low and 23% (31 cases, and 1 with no value). Over amorphous materials of all sorts, they were 1% high and 2% for 50 bond lengths, and 1% high and 13% for 53 coordination numbers. No formation energy or thermal conductivity was compared.", "properties": {"density": {"bar": "met", "least_change_taken_as_resolved": "12%"}, "Young's modulus": {"bar": "missed, with an error in a change of 21% (23% among films), against a bar of 11% and 64% for predicting no change", "least_change_taken_as_resolved": "26%"}, "refractive index": {"bar": "missed, with an error in a change of 4.1% among films, against a bar of 3.5% and 19% for predicting no change", "least_change_taken_as_resolved": "7%"}, "dielectric constant κ": {"bar": "missed, with an error in a change of 37% (45% among films), against a bar of 15% and 90% for predicting no change", "least_change_taken_as_resolved": "57%"}, "Tauc gap": {"bar": "missed, with an error in a change of 23%, against a bar of 9% and 39% for predicting no change", "least_change_taken_as_resolved": "26%"}, "mean bond length": {"bar": "missed, with an error in a change of 2.7% among films, against a bar of 2% and 22% for predicting no change", "least_change_taken_as_resolved": "4%"}, "mean coordination number": {"bar": "missed, with an error in a change of 13% (15% among films), against a bar of 10% and 69% for predicting no change", "least_change_taken_as_resolved": "17%"}}}, "atoms_in_the_cell": {"Al": 32, "Hf": 6, "O": 64, "Zr": 2}, "density_g_per_cm3": 4.392, "youngs_modulus_gpa": 143.753, "mean_coordination": 4.925, "mean_bond_length_angstrom": 1.895, "formation_energy_ev_per_atom": -3.305, "bulk_modulus_gpa": 101.568, "shear_modulus_gpa": 56.859, "failures": [], "structure_from_the_learned_potential": {"cubic_cell_side_angstrom": 10.593, "positions_angstrom": {"Al": [[1.905, 4.108, 9.981], [9.834, 0.964, 3.463], [3.159, 5.267, 4.771], [4.298, 2.493, 4.044], [2.283, 0.973, 4.856], [6.494, 2.243, 2.431], [0.984, 9.412, 0.226], [1.962, 4.768, 7.364], [10.343, 5.34, 5.033], [5.27, 8.037, 9.294], [3.838, 10.224, 9.975], [6.019, 6.295, 1.258], [10.579, 6.484, 0.575], [7.67, 7.354, 3.809], [2.165, 7.567, 8.968], [10.36, 0.455, 6.086], [10.176, 2.647, 8.504], [7.034, 7.679, 6.951], [4.162, 8.072, 6.348], [4.663, 0.501, 6.874], [6.953, 2.472, 7.939], [6.274, 0.706, 9.934], [10.316, 8.265, 2.91], [8.657, 5.18, 7.183], [2.377, 9.691, 2.402], [8.135, 2.863, 5.233], [3.903, 2.61, 0.626], [5.095, 4.867, 9.585], [4.969, 10.25, 3.951], [8.215, 7.222, 9.761], [2.098, 9.836, 7.572], [9.599, 7.999, 5.847]], "Hf": [[2.547, 6.623, 1.775], [7.218, 9.474, 1.504], [1.315, 3.449, 2.414], [8.553, 4.745, 2.681], [5.395, 4.684, 6.533], [8.056, 4.073, 10.086]], "O": [[8.013, 10.295, 10.148], [2.127, 2.688, 0.714], [1.546, 0.461, 6.489], [8.024, 8.244, 8.307], [5.524, 8.362, 7.48], [9.703, 7.932, 10.329], [2.437, 2.495, 3.801], [5.569, 9.638, 10.167], [2.604, 10.141, 0.669], [1.137, 3.488, 8.375], [3.628, 4.368, 7.251], [3.695, 4.032, 10.118], [0.071, 8.23, 4.565], [2.92, 8.126, 2.888], [4.555, 1.304, 10.284], [8.494, 5.722, 8.928], [3.535, 0.033, 8.189], [6.854, 7.588, 0.279], [7.479, 3.285, 3.674], [7.909, 3.121, 1.39], [8.691, 0.179, 2.394], [10.39, 2.067, 2.22], [1.511, 7.564, 0.134], [5.955, 9.143, 2.978], [6.077, 0.907, 7.906], [9.269, 4.103, 5.801], [6.668, 0.877, 1.229], [5.215, 6.364, 8.814], [6.832, 6.131, 2.795], [3.249, 0.064, 3.551], [4.257, 6.487, 5.573], [6.709, 2.996, 6.243], [9.015, 5.495, 0.81], [8.914, 6.136, 4.151], [4.646, 9.671, 5.616], [8.632, 3.475, 8.035], [4.342, 6.457, 1.027], [5.696, 1.281, 3.816], [4.788, 2.871, 2.154], [1.537, 5.125, 5.658], [9.052, 1.357, 5.08], [7.409, 2.09, 9.676], [2.557, 5.112, 3.114], [2.579, 8.187, 7.124], [7.069, 5.916, 6.647], [8.538, 8.283, 2.572], [1.156, 5.031, 0.698], [7.784, 8.161, 5.415], [4.545, 4.104, 4.745], [6.041, 3.902, 8.453], [9.883, 1.073, 7.804], [1.854, 5.848, 8.748], [0.638, 9.499, 2.032], [0.363, 6.818, 2.243], [3.585, 8.423, 9.538], [6.325, 4.863, 0.284], [9.841, 9.47, 6.76], [10.409, 4.356, 3.454], [9.874, 6.4, 6.57], [10.454, 0.162, 10.391], [1.064, 9.179, 8.888], [9.862, 2.94, 10.209], [3.862, 1.555, 5.664], [0.609, 0.455, 4.374]], "Zr": [[8.974, 1.358, 0.664], [9.514, 9.751, 8.807]]}}, "structure_relaxed_by_dft": {"cubic_cell_side_angstrom": 10.59, "positions_angstrom": {"Al": [[1.895, 4.097, 9.982], [9.822, 0.975, 3.464], [3.163, 5.253, 4.784], [4.306, 2.492, 4.047], [2.283, 0.984, 4.861], [6.493, 2.238, 2.428], [0.988, 9.41, 0.228], [1.946, 4.766, 7.362], [10.337, 5.334, 5.026], [5.269, 8.018, 9.285], [3.846, 10.213, 9.966], [6.006, 6.291, 1.259], [10.573, 6.483, 0.582], [7.673, 7.36, 3.801], [2.168, 7.556, 8.967], [10.353, 0.459, 6.084], [10.167, 2.647, 8.502], [7.035, 7.678, 6.945], [4.158, 8.072, 6.344], [4.661, 0.506, 6.876], [6.947, 2.466, 7.934], [6.277, 0.697, 9.93], [10.321, 8.271, 2.911], [8.657, 5.173, 7.178], [2.385, 9.701, 2.399], [8.125, 2.858, 5.234], [3.895, 2.597, 0.628], [5.077, 4.863, 9.583], [4.972, 10.245, 3.951], [8.22, 7.209, 9.763], [2.094, 9.83, 7.571], [9.607, 7.994, 5.846]], "Hf": [[2.541, 6.629, 1.786], [7.222, 9.474, 1.497], [1.317, 3.458, 2.418], [8.542, 4.748, 2.676], [5.39, 4.69, 6.545], [8.038, 4.074, 10.076]], "O": [[8.014, 10.282, 10.151], [2.12, 2.676, 0.722], [1.547, 0.46, 6.488], [8.031, 8.228, 8.304], [5.526, 8.358, 7.475], [9.702, 7.932, 10.335], [2.435, 2.512, 3.816], [5.576, 9.621, 10.157], [2.615, 10.136, 0.665], [1.129, 3.486, 8.373], [3.608, 4.362, 7.228], [3.684, 4.014, 10.11], [0.081, 8.247, 4.566], [2.927, 8.136, 2.893], [4.56, 1.295, 10.284], [8.498, 5.717, 8.917], [3.532, 0.033, 8.187], [6.845, 7.572, 0.265], [7.486, 3.276, 3.667], [7.894, 3.128, 1.382], [8.686, 0.189, 2.394], [10.378, 2.08, 2.221], [1.515, 7.562, 0.137], [5.952, 9.137, 2.972], [6.077, 0.901, 7.905], [9.263, 4.099, 5.794], [6.666, 0.873, 1.229], [5.196, 6.346, 8.783], [6.837, 6.134, 2.789], [3.254, 0.082, 3.549], [4.26, 6.486, 5.573], [6.702, 2.998, 6.243], [9.012, 5.497, 0.801], [8.915, 6.143, 4.148], [4.635, 9.673, 5.617], [8.619, 3.472, 8.034], [4.332, 6.464, 1.009], [5.703, 1.277, 3.814], [4.78, 2.861, 2.153], [1.525, 5.118, 5.652], [9.04, 1.352, 5.085], [7.41, 2.085, 9.672], [2.558, 5.116, 3.123], [2.578, 8.181, 7.126], [7.073, 5.913, 6.643], [8.546, 8.287, 2.564], [1.155, 5.023, 0.709], [7.789, 8.161, 5.411], [4.562, 4.106, 4.738], [6.034, 3.896, 8.458], [9.88, 1.073, 7.803], [1.856, 5.837, 8.756], [0.647, 9.5, 2.03], [0.368, 6.821, 2.247], [3.586, 8.416, 9.529], [6.309, 4.862, 0.281], [9.831, 9.468, 6.76], [10.398, 4.363, 3.446], [9.873, 6.396, 6.567], [10.454, 0.157, 10.387], [1.063, 9.171, 8.884], [9.858, 2.95, 10.206], [3.865, 1.557, 5.663], [0.607, 0.479, 4.373]], "Zr": [[8.983, 1.364, 0.665], [9.513, 9.736, 8.805]]}}, "run_times": ["melt and quench on the learned potential PET-MAD-S 1.6 (with VASP's single points, to correct its pressure), 6 runs (96 to 104 atoms): 2,673 to 6,581 s each on 4 vCPUs (AMD EPYC, Intel Xeon).", "r²SCAN+rVV10 relaxation in VASP, 6 runs (96 to 104 atoms): 238 to 463 s each on 16 vCPUs (AMD EPYC, Intel Xeon).", "r²SCAN response to a field in VASP, 4 runs (96 to 101 atoms): 1,015 to 1,148 s each on 16 vCPUs (AMD EPYC).", "r²SCAN+rVV10 force constants in VASP, 4 runs (96 to 101 atoms): 435 to 530 s each on 16 vCPUs (AMD EPYC, Intel Xeon).", "r²SCAN+rVV10 elastic constants in VASP, 6 runs (96 to 104 atoms): 572 to 1,373 s each on 16 vCPUs (AMD EPYC, Intel Xeon).", "HSE06 levels in VASP, 4 runs (96 to 101 atoms): 77 to 168 s each on 16 vCPUs (AMD EPYC).", "r²SCAN optical spectrum in VASP, 4 runs (96 to 101 atoms): 394 to 507 s each on 16 vCPUs (AMD EPYC)."]}